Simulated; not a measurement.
{"formula": "KCu3Te2", "space_group": "C2/m", "property": "self-trapping of a carrier as a small polaron", "of": {"carrier": "hole"}, "method": {"name": "r²SCAN supercell at one k-point, searched from several distortions in PBEsol, with the carrier's self-interaction avoided by taking its energy from an orbital of the distorted, neutral cell and its forces from a run with a twentieth of it", "program": "VASP 6.6.1, with our DFT code for the permittivities", "known_error": "In 34 cases in oxides and halides, of which only three were free holes, it agreed with measurement on whether a carrier traps itself."}, "notes": ["A starting distortion around a single atom was calculated for Cu and Te, and for no other element. A lower state may have been missed, since the starting structures covered two of the three sites of Cu.", "Only a few of the crystal's bonds and sites were distorted, so a trap elsewhere isn't ruled out.", "The values leave out spin–orbit coupling.", "The remaining notes are on the crystal's structure and ground state.", "r²SCAN puts Cu's and Ag's filled d levels too high, so such a compound's gap is typically 0.6 to 1.1 eV too narrow, and can close."], "structure": {"cell": {"a": 16.455, "b": 4.233, "c": 8.694, "beta": 111.02}, "sites": [["K", "4i", 0.1312, 0, 0.0438], ["Cu", "4i", 0.0863, 0, 0.4147], ["Cu", "4i", 0.3004, 0, 0.5227], ["Cu", "4i", 0.4173, 0, 0.4094], ["Te", "4i", 0.2034, 0, 0.6993], ["Te", "4i", 0.4782, 0, 0.7513]], "relaxed_in": "r²SCAN", "starting_structure": "a measured one from the Crystallography Open Database"}, "values": {"trapping_energy_eV": 0.0}, "ground_state": {"method": "r²SCAN", "program": "our DFT code", "energy_above_hull_meV_per_atom": 20, "magnetic_order": "none"}, "notes_on_the_results": {"notes": ["The supercell has 48 atoms, and its images lie 9.8 Å apart. In that cell, at one mean-value k-point, away from Γ, VASP relaxed seven starting distortions with PBEsol, in which none bound the hole, and then the likeliest of them with r²SCAN. In r²SCAN, at that k-point, the undistorted cell's highest filled orbital is 56% on Cu and 41% on Te, counting only what lies within spheres about the atoms.", "No self-trapped hole was found. From the likeliest starting structure it spread too far to count as localised in both functionals, even when the forces that it exerts on the atoms were artificially increased. So the trapping energy is given as 0. A large polaron, wider than the cell, isn't ruled out."]}, "run_times": {"this_property": ["Our DFT code, r²SCAN single point (12 atoms, 36 k-points): 8 s on 4 vCPUs (Intel Xeon 6975P-C).", "Our DFT code, r²SCAN DFPT Γ-point phonons, permittivity and Born charges with their ground state (12 atoms, 96 k-points, further k-points of its own for the field's response): 2.1 min on 16 vCPUs (Intel Xeon)."]}}